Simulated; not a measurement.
{"material": "La₅Si₃ on InAlAs₂(001)", "family": "metallic compounds on III–V and II–VI semiconductors", "design": {"semiconductor": "InAlAs2", "face": "(001)", "contact": "La5Si3"}, "name": "La₅Si₃ on InAlAs₂(001)", "semiconductor": "InAlAs2", "semiconductor_face": "(001)", "contact": "La5Si3", "contact_structure": "relaxed from COD 1531377", "contact_space_group": "I4/mcm", "spin": "none, so any magnetic order is left out", "terminating_element": null, "segregated_element": null, "method": "Periodic cells of alternating semiconductor and contact, each with two interfaces and its own orientation of the contact, which takes the strain. The learned potential PET-MAD chose each cell's endings and arrangement. Our DFT code then relaxed all but the semiconductor's middle in r²SCAN (with that build's own PAW datasets, at 480 eV). That build's own runs of the bulk crystals set its energies and levels against tables of the crystals' lattices, energies of formation and HSE06 band edges. Those tables and the comparison with measurements were made beforehand, with older builds of our DFT code. A barrier joins r²SCAN's Fermi level to the bulk's HSE06 band edges through the electrostatic potential in that middle, with spin–orbit coupling in the valence edge. It and the interface energy are means of the cell's two interfaces. The interface energy is against the bulk semiconductor and the strained contact, whose strain energy is the learned potential's, at the chemical potentials given, which are in the middle of any range that is left free, and against the pure element for any added atoms. That with no reservoir has each cell at the potentials that favour it least, of those that the two crystals allow with the difference between the two mixed elements held as given. A relaxation has settled once its forces are under 0.12 eV/Å and the next step promises under 0.03 eV, or once they are under 0.35 eV/Å and two steps have gained under 0.03 eV.", "check_against_measurements": {"summary": "This method failed its comparison with measurements on such contacts. Against 47 published barriers of cleanly laid contacts on III–V crystals, nearly all pure metals and two on an antimony-covered face, it was 0.30 eV off (root mean square), and 0.19 eV too low on average. The difference between two contacts on one crystal was 0.22 eV off, which is worse than the 0.17 eV of predicting none, though the difference between two semiconductors under one metal did beat that. These compounds, the ordered alloys and interface energies are unchecked. So these values are this method's, and aren't known to be a real contact's.", "properties": {}}, "notes": ["arsenic's chemical potential is against its layers as r²SCAN relaxed them, which lie much further apart than in grey arsenic", "every interface is clean and at 0 K; the search lets the outer 3 to 4 Å of each crystal mix, which for a reactive metal can take up most or all of the contact, as that may be only 11 Å thick", "the search is short and can miss the lowest arrangement, and the barriers have no image lowering or band bending", "the k-mesh is shifted to leave out the zone's centre, so states at a band's very edge aren't sampled; a negative barrier means that the Fermi level lies in the band, and its size is rough", "VASP supplied the band edges' small steps from the k-mesh to the true extrema, and the spin–orbit shift", "the two mixed elements' chemical potentials differ as the energies of formation of InAs and AlAs do, or as nearly as the contact allows", "InAlAs₂ is an ordered crystal, which stands for the alloy with equal parts"], "caution": "Some of these results are doubtful; see the notes after them.", "electron_barrier_eV": 0.19, "hole_barrier_eV": 1.17, "hse06_band_gap_eV": 1.36, "interface_energy_J_per_m2": -1.44, "interface_energy_with_no_reservoir_J_per_m2": -0.92, "values_are": "means over the cells", "cells_without_a_result": 0, "barrier_standard_error_eV": 0.33, "barrier_standard_error_is": "from the difference between a cell's two interfaces", "chemical_potentials_against_the_elements_eV": {"In": -0.37, "Al": -0.85, "As": -0.37, "La": -0.54, "Si": -0.9}, "cells": [{"contact_face": "(101)", "contact_strains_percent": [3.7, 3.1], "area_angstrom2": 69.1, "formula": "Al16As38In16La25Si12", "electron_barrier_eV": 0.2, "hole_barrier_eV": 1.16, "interface_energy_J_per_m2": -1.52, "rough_electron_barriers_at_the_semiconductors_upper_and_lower_faces_from_the_field_in_its_middle_eV": [-0.02, 0.41], "k_mesh": [4, 4, 1], "largest_force_eV_per_angstrom": 0.112, "relaxation_settled": true, "thickest_mixed_layer_angstrom": 4.6, "contact_atoms": 37, "contact_atoms_over_3.6_angstrom_from_the_semiconductors": 15, "structure_from_the_learned_potential": {"lattice_angstrom": [[-8.311, -0.0, 0.0], [-4.156, -8.311, 0.0], [1.863, 2.042, 41.308]], "species": ["Si", "Si", "La", "La", "Si", "As", "La", "As", "La", "As", "As", "La", "In", "In", "La", "In", "La", "As", "As", "As", "As", "In", "Al", "Al", "Al", "Al", "As", "As", "As", "As", "In", "In", "In", "In", "As", "As", "As", "As", "Al", "Al", "Al", "Al", "As", "As", "As", "As", "In", "In", "In", "In", "As", "As", "As", "As", "Al", "Al", "Al", "Al", "As", "As", "As", "As", "In", "In", "In", "In", "As", "As", "As", "As", "Al", "Al", "Al", "Al", "As", "As", "As", "As", "La", "La", "La", "La", "Si", "As", "As", "Si", "La", "Si", "La", "La", "La", "Si", "La", "Si", "La", "Si", "La", "La", "La", "Si", "La", "Si", "La", "Si", "La", "La", "La"], "cartesian_positions_angstrom": [[-5.272, -4.259, -16.607], [-8.7, -7.759, -15.969], [-6.925, -1.65, -15.454], [-2.955, -5.903, -15.055], [-9.207, -3.742, -14.651], [-5.108, -8.212, -14.703], [-6.805, -5.709, -14.064], [-9.304, -7.753, -13.575], [-3.057, -1.768, -13.327], [-7.864, -2.912, -12.811], [-4.175, -4.904, -12.557], [-3.972, -8.251, -11.801], [-7.081, -7.255, -11.111], [-5.2, -0.965, -10.855], [-9.711, -4.947, -11.617], [-2.222, -1.994, -10.145], [-5.933, -4.069, -10.305], [-4.449, -6.272, -8.712], [-8.061, -6.089, -8.671], [-4.251, -2.141, -8.442], [-8.146, -2.041, -8.86], [-10.376, -7.165, -9.231], [-8.28, -3.995, -7.299], [-4.116, -4.253, -7.185], [-8.268, -8.294, -7.234], [-0.089, -0.078, -7.319], [-10.33, -4.168, -5.915], [-6.23, -4.152, -5.894], [-10.426, -8.276, -5.973], [-6.229, -8.324, -5.875], [-10.389, -6.233, -4.298], [-6.233, -6.233, -4.298], [-6.233, -2.078, -4.298], [-2.078, -2.078, -4.298], [-8.311, -6.233, -2.695], [-4.156, -6.233, -2.695], [-4.156, -2.078, -2.695], [-8.311, -2.078, -2.695], [-8.311, -4.156, -1.348], [-4.156, -4.156, -1.348], [-8.311, -8.311, -1.348], [0.0, 0.0, -1.348], [-10.389, -4.156, 0.0], [-6.233, -4.156, 0.0], [-10.389, -8.311, 0.0], [-6.233, -8.311, 0.0], [-10.389, -6.233, 1.603], [-6.233, -6.233, 1.603], [-6.233, -2.078, 1.603], [-2.078, -2.078, 1.603], [-8.311, -6.233, 3.206], [-4.156, -6.233, 3.206], [-4.156, -2.078, 3.206], [-8.311, -2.078, 3.206], [-8.311, -4.156, 4.554], [-4.156, -4.156, 4.554], [-8.311, -8.311, 4.554], [0.0, 0.0, 4.554], [-10.392, -4.162, 5.913], [-6.231, -4.122, 5.921], [-10.389, -8.348, 5.934], [-6.234, -8.326, 5.926], [-6.238, -6.214, 7.454], [-10.396, -6.248, 7.47], [-2.083, -2.099, 7.509], [-6.236, -2.085, 7.574], [-8.307, -6.209, 9.069], [-4.17, -6.237, 9.083], [-8.351, -2.126, 9.174], [-4.119, -2.111, 9.199], [-12.458, -8.304, 10.385], [-8.346, -8.252, 10.388], [-4.164, -4.233, 10.488], [-8.321, -4.216, 10.502], [-10.408, -8.316, 11.746], [-6.27, -4.224, 11.96], [-6.226, -8.279, 11.994], [-10.34, -4.179, 12.089], [-4.186, -2.079, 12.914], [-8.225, -2.034, 13.132], [-4.161, -6.256, 13.272], [-8.362, -6.306, 13.394], [-2.028, -0.049, 14.583], [-10.394, -7.991, 14.696], [-4.558, -4.04, 15.432], [-6.883, -3.303, 15.791], [-4.18, -1.164, 16.338], [-9.765, -6.791, 16.712], [-8.115, -0.544, 16.866], [-6.463, -6.198, 16.831], [-9.512, -3.864, 17.155], [-3.334, -6.139, 18.167], [-5.212, -3.414, 18.444], [-2.439, -1.416, 18.982], [-9.279, -7.647, 19.587], [-7.58, -5.003, 19.746], [-5.198, -7.097, 20.379], [-2.49, -4.359, 20.513], [-8.153, -2.018, 20.832], [-5.762, -4.191, 21.36], [-4.006, -1.452, 21.814], [-10.815, -7.858, 22.416], [-8.226, -5.768, 22.718], [-1.562, -3.025, 23.252], [-3.929, -5.214, 23.834], [-6.574, -2.564, 23.898], [-5.067, -8.441, 24.412]]}, "structure_relaxed_in_r2scan": {"lattice_angstrom": [[-8.311, 0.0, 0.0], [-4.156, -8.311, 0.0], [1.71, 1.93, 41.512]], "species": ["Si", "Si", "La", "La", "Si", "As", "La", "As", "La", "As", "As", "La", "In", "In", "La", "In", "La", "As", "As", "As", "As", "In", "Al", "Al", "Al", "Al", "As", "As", "As", "As", "In", "In", "In", "In", "As", "As", "As", "As", "Al", "Al", "Al", "Al", "As", "As", "As", "As", "In", "In", "In", "In", "As", "As", "As", "As", "Al", "Al", "Al", "Al", "As", "As", "As", "As", "In", "In", "In", "In", "As", "As", "As", "As", "Al", "Al", "Al", "Al", "As", "As", "As", "As", "La", "La", "La", "La", "Si", "As", "As", "Si", "La", "Si", "La", "La", "La", "Si", "La", "Si", "La", "Si", "La", "La", "La", "Si", "La", "Si", "La", "Si", "La", "La", "La"], "cartesian_positions_angstrom": [[-5.09, -4.146, -16.577], [-8.544, -7.707, -16.061], [-6.762, -1.567, -15.641], [-2.78, -5.888, -15.132], [-9.096, -3.634, -14.601], [-5.015, -8.242, -14.886], [-6.673, -5.762, -14.136], [-9.151, -7.801, -13.657], [-3.672, -2.228, -13.326], [-7.32, -2.94, -12.938], [-4.017, -5.225, -12.448], [-4.003, -8.411, -12.044], [-7.164, -7.429, -11.258], [-5.319, -1.002, -10.724], [-9.489, -4.817, -11.777], [-2.208, -1.978, -10.29], [-5.912, -4.226, -10.303], [-4.547, -6.267, -8.512], [-8.152, -6.108, -8.691], [-4.167, -2.118, -8.475], [-8.161, -2.071, -8.854], [-10.547, -6.951, -9.451], [-8.361, -4.031, -7.322], [-4.181, -4.218, -7.122], [-8.294, -8.277, -7.255], [-0.071, -0.112, -7.29], [-10.375, -4.153, -5.886], [-6.31, -4.137, -5.875], [-10.419, -8.297, -5.934], [-6.25, -8.325, -5.879], [-10.389, -6.233, -4.298], [-6.233, -6.233, -4.298], [-6.233, -2.078, -4.298], [-2.078, -2.078, -4.298], [-8.311, -6.233, -2.695], [-4.156, -6.233, -2.695], [-4.156, -2.078, -2.695], [-8.311, -2.078, -2.695], [-8.311, -4.156, -1.348], [-4.156, -4.156, -1.348], [-8.311, -8.311, -1.348], [0.0, 0.0, -1.348], [-10.389, -4.156, 0.0], [-6.233, -4.156, 0.0], [-10.389, -8.311, 0.0], [-6.233, -8.311, 0.0], [-10.389, -6.233, 1.603], [-6.233, -6.233, 1.603], [-6.233, -2.078, 1.603], [-2.078, -2.078, 1.603], [-8.311, -6.233, 3.206], [-4.156, -6.233, 3.206], [-4.156, -2.078, 3.206], [-8.311, -2.078, 3.206], [-8.311, -4.156, 4.554], [-4.156, -4.156, 4.554], [-8.311, -8.311, 4.554], [0.0, 0.0, 4.554], [-10.39, -4.156, 5.881], [-6.232, -4.129, 5.894], [-10.388, -8.34, 5.918], [-6.233, -8.32, 5.913], [-6.229, -6.208, 7.462], [-10.384, -6.232, 7.461], [-2.076, -2.104, 7.495], [-6.231, -2.094, 7.551], [-8.307, -6.189, 9.043], [-4.149, -6.204, 9.05], [-8.337, -2.125, 9.116], [-4.124, -2.11, 9.126], [-12.481, -8.293, 10.321], [-8.298, -8.258, 10.327], [-4.154, -4.2, 10.468], [-8.307, -4.198, 10.486], [-10.386, -8.312, 11.684], [-6.238, -4.189, 11.937], [-6.224, -8.271, 11.848], [-10.353, -4.178, 12.028], [-4.14, -2.029, 13.007], [-8.213, -1.97, 13.148], [-4.163, -6.288, 13.334], [-8.264, -6.3, 13.478], [-2.013, -0.08, 14.849], [-10.358, -8.032, 14.719], [-4.629, -4.025, 15.432], [-7.006, -3.47, 15.673], [-4.166, -1.149, 16.481], [-9.846, -6.831, 16.757], [-8.123, -0.588, 16.958], [-6.408, -6.242, 16.916], [-9.499, -3.914, 17.172], [-3.362, -6.089, 18.23], [-5.341, -3.47, 18.448], [-2.405, -1.374, 19.076], [-9.363, -7.59, 19.702], [-7.635, -4.979, 19.803], [-5.224, -7.056, 20.481], [-2.457, -4.228, 20.477], [-8.098, -1.988, 20.988], [-5.728, -4.124, 21.458], [-3.932, -1.506, 21.949], [-10.804, -7.87, 22.608], [-8.194, -5.724, 22.795], [-1.541, -3.029, 23.371], [-3.923, -5.186, 23.87], [-6.584, -2.601, 24.086], [-4.958, -8.446, 24.69]]}}, {"contact_face": "(001)", "contact_strains_percent": [3.1, 3.1], "area_angstrom2": 69.1, "formula": "Al16As36In16La28Si14", "electron_barrier_eV": 0.19, "hole_barrier_eV": 1.17, "interface_energy_J_per_m2": -1.37, "rough_electron_barriers_at_the_semiconductors_upper_and_lower_faces_from_the_field_in_its_middle_eV": [-0.44, 0.82], "k_mesh": [4, 4, 1], "largest_force_eV_per_angstrom": 0.037, "relaxation_settled": true, "thickest_mixed_layer_angstrom": 1.5, "contact_atoms": 42, "contact_atoms_over_3.6_angstrom_from_the_semiconductors": 22, "structure_from_the_learned_potential": {"lattice_angstrom": [[8.311, 0.0, 0.0], [0.0, 8.311, 0.0], [1.06, -1.142, 41.857]], "species": ["La", "La", "La", "La", "Si", "Si", "As", "As", "As", "As", "La", "La", "La", "La", "As", "As", "As", "In", "As", "In", "In", "In", "Al", "Al", "Al", "Al", "As", "As", "As", "As", "In", "In", "In", "In", "As", "As", "As", "As", "Al", "Al", "Al", "Al", "As", "As", "As", "As", "In", "In", "In", "In", "As", "As", "As", "As", "Al", "Al", "Al", "Al", "As", "As", "As", "As", "In", "In", "In", "In", "As", "As", "As", "As", "Al", "Al", "Al", "Al", "La", "La", "La", "As", "La", "As", "As", "As", "Si", "Si", "La", "La", "La", "La", "La", "La", "Si", "Si", "Si", "Si", "La", "La", "La", "La", "Si", "Si", "La", "La", "La", "La", "La", "La", "Si", "Si", "Si", "Si"], "cartesian_positions_angstrom": [[7.807, 3.638, -15.396], [4.646, 0.585, -15.396], [3.651, 4.735, -15.394], [0.487, -0.508, -15.395], [2.071, 2.112, -14.433], [6.23, 6.268, -14.425], [6.035, 4.229, -13.03], [1.882, 4.114, -13.013], [6.411, -0.006, -13.028], [2.252, 0.105, -13.008], [0.017, 2.016, -11.761], [4.126, 2.202, -11.766], [8.281, 6.175, -11.808], [4.171, 6.358, -11.805], [8.285, 4.08, -9.494], [4.122, 4.145, -9.489], [0.012, 0.064, -9.485], [2.074, 6.236, -9.095], [4.161, 0.134, -9.493], [6.231, 6.237, -9.096], [2.077, 2.085, -8.587], [6.236, 2.079, -8.605], [0.005, -0.736, -7.139], [-0.005, 4.899, -7.143], [4.161, 7.598, -7.156], [4.154, 4.926, -7.136], [6.235, 0.026, -5.961], [6.229, 4.134, -5.966], [2.084, 0.026, -5.96], [2.077, 4.134, -5.967], [6.233, 6.233, -4.298], [6.233, 2.078, -4.298], [2.078, 6.233, -4.298], [2.078, 2.078, -4.298], [0.0, 6.233, -2.695], [0.0, 2.078, -2.695], [4.156, 6.233, -2.695], [4.156, 2.078, -2.695], [0.0, 0.0, -1.348], [0.0, 4.156, -1.348], [4.156, 8.311, -1.348], [4.156, 4.156, -1.348], [6.233, 0.0, 0.0], [6.233, 4.156, 0.0], [2.078, 0.0, 0.0], [2.078, 4.156, 0.0], [6.233, 6.233, 1.603], [6.233, 2.078, 1.603], [2.078, 6.233, 1.603], [2.078, 2.078, 1.603], [0.0, 6.233, 3.206], [0.0, 2.078, 3.206], [4.156, 6.233, 3.206], [4.156, 2.078, 3.206], [0.0, 0.0, 4.554], [0.0, 4.156, 4.554], [4.156, 8.311, 4.554], [4.156, 4.156, 4.554], [6.227, 0.044, 5.958], [6.228, 4.106, 5.941], [2.082, -0.04, 5.937], [2.082, 4.176, 5.92], [6.225, 6.223, 7.435], [2.073, 2.077, 7.441], [2.091, 6.212, 7.554], [6.186, 2.087, 7.612], [8.254, 6.199, 9.179], [0.072, 2.085, 9.218], [4.223, 6.185, 9.219], [4.017, 2.102, 9.303], [0.73, 8.215, 10.366], [3.473, 8.177, 10.489], [0.695, 4.232, 10.492], [3.416, 4.284, 10.611], [6.198, 2.064, 11.444], [6.23, 6.148, 11.877], [2.062, 1.997, 12.324], [8.068, 0.056, 12.602], [1.936, 6.279, 12.861], [4.425, 0.062, 12.918], [8.116, 3.912, 12.92], [4.179, 4.151, 13.041], [7.426, 5.286, 14.808], [3.021, 0.746, 14.871], [5.734, 2.514, 15.321], [4.638, 6.525, 15.564], [0.379, 7.885, 15.622], [1.669, 3.644, 15.631], [7.292, 5.091, 17.8], [3.184, 0.961, 17.84], [4.091, 4.15, 17.595], [6.311, 8.41, 17.579], [8.146, 1.942, 17.585], [2.222, 6.033, 17.668], [4.612, 6.594, 19.634], [1.647, 3.652, 19.638], [0.412, 7.835, 19.616], [5.801, 2.445, 19.638], [7.28, 5.123, 21.018], [3.121, 0.963, 21.027], [0.442, 2.445, 22.385], [1.655, 6.6, 22.375], [5.805, 7.795, 22.391], [4.595, 3.645, 22.398], [3.124, 0.975, 24.214], [7.284, 5.132, 24.214], [8.182, 8.356, 24.41], [2.223, 4.209, 24.417], [4.021, 6.041, 24.416], [6.382, 1.885, 24.411]]}, "structure_relaxed_in_r2scan": {"lattice_angstrom": [[8.311, 0.0, 0.0], [0.0, 8.311, 0.0], [1.055, -1.123, 41.941]], "species": ["La", "La", "La", "La", "Si", "Si", "As", "As", "As", "As", "La", "La", "La", "La", "As", "As", "As", "In", "As", "In", "In", "In", "Al", "Al", "Al", "Al", "As", "As", "As", "As", "In", "In", "In", "In", "As", "As", "As", "As", "Al", "Al", "Al", "Al", "As", "As", "As", "As", "In", "In", "In", "In", "As", "As", "As", "As", "Al", "Al", "Al", "Al", "As", "As", "As", "As", "In", "In", "In", "In", "As", "As", "As", "As", "Al", "Al", "Al", "Al", "La", "La", "La", "As", "La", "As", "As", "As", "Si", "Si", "La", "La", "La", "La", "La", "La", "Si", "Si", "Si", "Si", "La", "La", "La", "La", "Si", "Si", "La", "La", "La", "La", "La", "La", "Si", "Si", "Si", "Si"], "cartesian_positions_angstrom": [[7.818, 3.613, -15.434], [4.632, 0.586, -15.435], [3.685, 4.685, -15.446], [0.45, -0.481, -15.446], [2.066, 2.1, -14.462], [6.224, 6.256, -14.526], [6.037, 4.177, -13.098], [1.919, 4.066, -12.997], [6.415, 0.015, -13.1], [2.224, 0.129, -13.003], [0.024, 2.016, -11.763], [4.116, 2.176, -11.764], [8.29, 6.177, -11.97], [4.164, 6.327, -11.968], [8.298, 4.181, -9.494], [4.14, 4.222, -9.481], [0.006, -0.04, -9.478], [2.071, 6.24, -9.471], [4.158, -0.0, -9.49], [6.229, 6.242, -9.498], [2.076, 2.084, -8.582], [6.231, 2.084, -8.594], [0.009, -0.775, -7.14], [-0.012, 4.924, -7.151], [4.163, 7.552, -7.151], [4.142, 4.94, -7.14], [6.241, 0.032, -5.954], [6.222, 4.125, -5.958], [2.086, 0.034, -5.956], [2.066, 4.123, -5.96], [6.233, 6.233, -4.298], [6.233, 2.078, -4.298], [2.078, 6.233, -4.298], [2.078, 2.078, -4.298], [0.0, 6.233, -2.695], [0.0, 2.078, -2.695], [4.156, 6.233, -2.695], [4.156, 2.078, -2.695], [0.0, 0.0, -1.348], [0.0, 4.156, -1.348], [4.156, 8.311, -1.348], [4.156, 4.156, -1.348], [6.233, 0.0, 0.0], [6.233, 4.156, 0.0], [2.078, 0.0, 0.0], [2.078, 4.156, 0.0], [6.233, 6.233, 1.603], [6.233, 2.078, 1.603], [2.078, 6.233, 1.603], [2.078, 2.078, 1.603], [0.0, 6.233, 3.206], [0.0, 2.078, 3.206], [4.156, 6.233, 3.206], [4.156, 2.078, 3.206], [0.0, 0.0, 4.554], [0.0, 4.156, 4.554], [4.156, 8.311, 4.554], [4.156, 4.156, 4.554], [6.226, 0.037, 5.919], [6.227, 4.115, 5.903], [2.082, -0.029, 5.939], [2.082, 4.155, 5.922], [6.225, 6.223, 7.432], [2.085, 2.072, 7.493], [2.084, 6.203, 7.551], [6.222, 2.085, 7.583], [8.251, 6.2, 9.164], [0.069, 2.096, 9.219], [4.203, 6.195, 9.2], [4.068, 2.108, 9.293], [0.745, 8.209, 10.358], [3.492, 8.191, 10.471], [0.718, 4.256, 10.499], [3.411, 4.278, 10.565], [6.226, 2.07, 11.466], [6.285, 6.167, 11.868], [2.088, 2.0, 12.389], [8.116, 0.073, 12.606], [1.981, 6.299, 12.951], [4.426, 0.067, 12.836], [8.153, 3.95, 12.872], [4.232, 4.15, 12.952], [7.395, 5.309, 14.803], [3.008, 0.799, 14.925], [5.722, 2.517, 15.409], [4.661, 6.564, 15.542], [0.37, 7.891, 15.645], [1.652, 3.616, 15.631], [7.279, 5.043, 17.773], [3.226, 0.958, 17.865], [4.095, 4.169, 17.61], [6.309, 8.402, 17.62], [8.152, 1.94, 17.621], [2.224, 6.026, 17.638], [4.6, 6.608, 19.628], [1.632, 3.658, 19.621], [0.418, 7.812, 19.606], [5.806, 2.471, 19.646], [7.285, 5.156, 21.032], [3.1, 0.967, 21.067], [0.446, 2.478, 22.407], [1.644, 6.627, 22.411], [5.804, 7.791, 22.409], [4.587, 3.653, 22.43], [3.136, 0.979, 24.289], [7.28, 5.124, 24.296], [8.19, 8.379, 24.415], [2.221, 4.214, 24.446], [4.023, 6.058, 24.445], [6.369, 1.887, 24.412]]}}], "notes_on_the_results": {"notes": ["in cells 1 and 2 the two interfaces together are rich in the semiconductor's anions, as the search could choose among a face's endings and add atoms; a real contact with fewer to draw on could have another barrier", "at electron barriers under 0.08 eV the Fermi level is inside r²SCAN's own conduction band, whose electrons may hold the barrier up", "in 1 of its 2 cells the two crystals have mixed, so the interface isn't abrupt: the barrier there is that of the mixed layer found, and not of the contact's own crystal and face, and the interface energy includes the heat of that reaction, as far as this thin cell and short search let it go", "the search could add or remove atoms at the chemical potentials given, as if from a reservoir, and the interface energy includes what that gained; had the two crystals been their only source, with pure elements left over or the alloy's proportions shifted, the same cells would give −0.92 J/m², or less if those elements reacted in turn", "along (001) this ordered alloy is a stack of pure planes, and the search tried only three of each face's four endings, so which parent compound's layer meets the contact, and a surplus of up to a plane, may come from that limit or from only a slight preference"]}, "run_times": ["structure search with the learned potential PET-MAD, 2 runs (107 to 110 atoms): 386 to 703 s each on 16 vCPUs (AMD EPYC).", "r²SCAN relaxation of a contact's cell in our DFT code, 2 runs (107 to 110 atoms): 267 to 425 s each on 16 vCPUs (Intel Xeon).", "r²SCAN single point of a contact's cell in our DFT code, 2 runs (107 to 110 atoms): 89 to 132 s each on 32 vCPUs (AMD EPYC, Intel Xeon).", "r²SCAN single point of the bulk semiconductor in our DFT code (4 atoms): 5 s on 16 vCPUs (AMD EPYC).", "r²SCAN single points of the bulk references in our DFT code, 5 runs (1 to 16 atoms): 4 to 116 s each on 8 vCPUs (AMD EPYC, Intel Xeon).", "r²SCAN single points of the bulk references in our DFT code, 2 runs (1 to 2 atoms): 4 to 5 s each on 16 vCPUs (AMD EPYC)."]}